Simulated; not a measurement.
{"formula": "YVO4", "space_group": "I4_1/amd", "property": "a first look at the phonon spectrum and its stability", "method": {"name": "harmonic phonons in a learned potential, starting from the crystal as relaxed in r²SCAN", "program": "the learned potential PET-MAD", "settings": {"potential": "PET-MAD"}, "run_in": "PET-MAD", "by_quantity": ["standard entropy: PET-MAD, harmonic, on a structure that the potential relaxed and DFT didn't, at 298 K", "heat capacity: PET-MAD, harmonic, at constant volume, on a structure that the potential relaxed and DFT didn't, at 298 K", "highest phonon at Γ without LO–TO splitting: PET-MAD, harmonic, on a structure that the potential relaxed and DFT didn't"], "in_general": "The potential, and not DFT, relaxes the crystal. Force constants come from moving each atom in a supercell. A potential has no electric fields or spins, so the LO–TO splitting is missing. In PET-MAD, 14 of 217 non-magnetic crystals known at room temperature have imaginary modes, and nine in ten of the stable ones' entropies lie within 8% of measured ones (CRC Handbook; Robie and Hemingway, 1995). The potential gives the forces, and no DFT is run. Our own scripts relax the crystal, and find the force constants and frequencies at the calculated wavevectors. phonopy interpolates, and the scripts sum over its modes."}, "notes": ["Harmonic phonons in the learned potential PET-MAD, which learned r²SCAN, from moving each atom in a supercell at least 11 Å across. The potential itself relaxed the crystal, to 13.34 Å³ per atom, and every value here is for that structure, which DFT didn't relax. The potential has no electric fields, so a polar insulator's LO–TO splitting is missing, and the top of its spectrum may be too low.", "Dispersion: every mode's frequency in cm⁻¹ along three lines from Γ, in the reciprocal axes of the conventional cell, up to the wave that doubles the primitive cell. A point with * is interpolated."], "caution": "Some of these results are doubtful; see the notes after them.", "values": {"has_no_imaginary_phonon_by_a_learned_potential": true, "lowest_optical_phonon_at_Γ_(negative_if_imaginary)_by_a_learned_potential_in_cm⁻¹": 85, "highest_phonon_at_Γ_without_the_LO_shift_by_a_learned_potential_in_cm⁻¹": 882, "lowest_phonon_among_the_waves_that_double_the_cell_(negative_if_imaginary)_by_a_learned_potential_in_cm⁻¹": 59, "most_imaginary_phonon_(negative_or_0_if_there_is_none)_by_a_learned_potential_in_cm⁻¹": 0, "top_of_the_phonon_spectrum_by_a_learned_potential_in_cm⁻¹": 930, "mean_phonon_frequency_by_a_learned_potential_in_cm⁻¹": 377, "ratio_of_the_lowest_phonon_gap's_upper_edge_to_its_lower_(1_if_there_is_no_gap)_by_a_learned_potential": 1.49, "zero-point_energy_by_a_learned_potential_in_meV_per_atom": 70.2, "vibrational_entropy_at_298_K_by_a_learned_potential_in_J/(K·mol_of_atoms)": 19.8, "harmonic_heat_capacity_at_298_K_by_a_learned_potential_in_J/(K·mol_of_atoms)": 18.7}, "structure": {"origin_choice": 2, "cell": {"a": 7.129, "c": 6.284}, "sites": [["Y", "4a", 0, 0.75, 0.125], ["V", "4b", 0, 0.25, 0.375], ["O", "16h", 0, 0.066, 0.2014]], "relaxed_in": "r²SCAN", "starting_structure": "a measured one from the Crystallography Open Database"}, "notes_on_the_results": {"notes": ["Stability: no mode is imaginary at the wavevectors that were calculated. Between them the interpolation dips to 38i cm⁻¹ in a few modes, which is probably its own error.", "At Γ the optical modes are at 85, 134 (×2), 156, 164 (×2), 172, 196 (×2), 236, 251 (×2), 255, 263, 263 (×2), 300 (×2), 336, 372, 379 (×2), 442, 446, 478, 760 (×2), 796, 804, 812 (×2), 868 and 882 cm⁻¹. The whole spectrum's top is 930 cm⁻¹.", "On the zone's boundary, where a wave doubles the cell, the lowest mode at each point is 59 cm⁻¹ at q = (0, 0, 1), 86 cm⁻¹ at q = (1/2, 0, 1/2) and 95 cm⁻¹ at q = (1/2, 1/2, 0). The softest has 48% of its kinetic energy on Y, 27% on O and 25% on V, and moves the atoms mostly perpendicular to c. Here q is in the reciprocal axes of the conventional cell.", "Branches, with each element's share of their kinetic energy: 28 from 0 to 507 cm⁻¹ (64% O, 21% Y, 15% V); 8 from 755 to 930 cm⁻¹ (76% O, 23% V). The gap between them is 248 cm⁻¹ wide, and the frequency of its upper edge is 1.49 times that of its lower edge.", "The mean frequency is 377 cm⁻¹. By element it is 178 for Y, 417 for V and 417 for O. At 298 K the root-mean-square displacement along one axis, averaged over all directions, is 0.080 Å for Y, 0.078 Å for V and 0.105 Å for O. No displacement here counts as a value, and each may be far off, since they rest on the longest waves, which the interpolation makes too soft.", "The zero-point energy is 70.2 meV per atom, and the vibrational free energy, with it, is 43 meV per atom at 298 K, −44 at 600 K and −214 at 1000 K. At 298 K the entropy is 19.8 and the heat capacity at constant volume 18.7 J/(K·mol of atoms), which is 75% of 3R. These leave out anharmonicity, thermal expansion and any part of the electrons or spins.", "Along (ζ, 0, 0), ζ = 0: 0 (×3), 85, 134 (×2), 156, 164 (×2), 172, 196 (×2), 236, 251 (×2), 255, 263, 263 (×2), 300 (×2), 336, 372, 379 (×2), 442, 446, 478, 760 (×2), 796, 804, 812 (×2), 868, 882; ζ = 1/2*: 12i, 45, 125, 137, 141, 148, 156, 172, 173, 173, 187, 208, 230, 245, 257, 259, 259, 264, 274, 291, 313, 333, 338, 371, 397, 430, 448, 479, 764, 787, 800, 823, 826, 845, 877, 884; ζ = 1: 60 (×2), 122 (×2), 154 (×2), 175 (×2), 176 (×2), 185 (×2), 248 (×2), 264 (×2), 265 (×2), 277 (×2), 289 (×2), 363 (×2), 403 (×2), 478 (×2), 755 (×2), 821 (×2), 859 (×2), 874 (×2).", "Along (ζ, ζ, 0), ζ = 0: as above; ζ = 1/4*: 31i, 81, 94, 104, 133, 148, 164, 167, 170, 175, 197, 206, 235, 243, 250, 253, 258, 275, 278, 299, 308, 323, 360, 367, 390, 439, 445, 477, 762, 793, 803, 807, 816, 829, 880, 882; ζ = 1/2: 95 (×2), 134 (×2), 161 (×2), 162 (×2), 169 (×2), 201 (×2), 235 (×2), 253 (×2), 257 (×2), 294 (×2), 333 (×2), 334 (×2), 419 (×2), 461 (×2), 779 (×2), 810 (×2), 859 (×2), 879 (×2).", "Along (0, 0, ζ), ζ = 0: as above; ζ = 1/2*: 84 (×2), 96 (×2), 111, 138 (×2), 157, 192, 215, 216, 216 (×2), 257 (×2), 264, 269, 286 (×2), 307, 314 (×2), 346 (×2), 375, 409, 450, 507, 765 (×2), 786, 799 (×2), 852, 859, 929; ζ = 1: 60 (×2), 122 (×2), 154 (×2), 175 (×2), 176 (×2), 185 (×2), 248 (×2), 264 (×2), 265 (×2), 277 (×2), 289 (×2), 363 (×2), 403 (×2), 478 (×2), 755 (×2), 821 (×2), 859 (×2), 874 (×2)."], "on_the_method": {"caveats": ["Stability: no mode is imaginary at the wavevectors that were calculated. Between them the interpolation dips to 38i cm⁻¹ in a few modes, which is probably its own error."]}}, "run_times": {"this_calculation": ["The learned potential PET-MAD, relaxation, and finite-displacement phonons in a supercell (96 atoms, 72 displacements): 37 s on 4 vCPUs (AMD EPYC).", "phonopy, phonon spectrum and thermal properties from given force constants (12 atoms): 3 s on 4 vCPUs (Intel Xeon).", "phonopy, phonon dispersion from given force constants (12 atoms): 2 s on 4 vCPUs (Intel Xeon).", "Together these used 2.8 vCPU-minutes."]}}